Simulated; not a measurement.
{"formula": "NdCrOS2", "space_group": "C2/m", "property": "infrared spectrum", "method": {"name": "r²SCAN, from the harmonic vibrations at Γ and the Born charges, with those charges from Berry phases, and with the electronic permittivity in PBEsol+U (U = 2.8 eV on Cr)", "program": "our DFT code", "known_error": "In our tests of r²SCAN on 200 measured infrared and Raman lines of 41 crystals, half of the frequencies were within 1.6% and nine in ten within 7%, soft ones worst, but no intensity was compared with a measurement; none of those tests used our PAW files with 4f in the core or was on a magnet."}, "notes": ["By symmetry, the optical modes are 8Ag + 4Bg, seen in Raman spectra alone; and 5Au + 10Bu, seen in infrared spectra alone.", "Only a few kinds of bond are examined in naming a mode's motion, so it may also stretch others.", "The lines are at their harmonic, transverse frequencies. Stability away from Γ wasn't calculated. Intensities are areas, averaged over directions and for a mole of the formula as it's written. A relative one has the largest as 100, and is null where symmetry forbids the line. Brackets give the direction of the field that is absorbed. Only the main shares of the kinetic energy are given.", "The remaining notes are on the crystal's structure and ground state.", "Nd is calculated as trivalent, with its 4f electrons held in the core, so their moment and levels are left out. Its PAW file is pslibrary's, regenerated with an added f projector that was set by agreement with VASP.", "r²SCAN can choose the wrong magnetic order, or give one to a crystal that really has none."], "caution": "The crystal's structure or ground state is in some doubt; see the notes after the results.", "structure": {"cell": {"a": 11.519, "b": 3.694, "c": 7.926, "beta": 89.95}, "sites": [["Nd", "4i", 0.2345, 0, 0.707], ["Cr", "2a", 0, 0, 0], ["Cr", "2d", 0, 0.5, 0.5], ["O", "4i", 0.335, 0, 0.4401], ["S", "4i", 0.0438, 0, 0.3018], ["S", "4i", 0.3645, 0, 0.0296]], "relaxed_in": "r²SCAN", "starting_structure": "a measured one from the Crystallography Open Database"}, "values": {"infrared_active_lines": 15, "strongest_line_cm-1": null}, "ground_state": {"method": "r²SCAN", "program": "our DFT code", "energy_above_hull_meV_per_atom": 0, "magnetic_order_without_4f_moments": "ferromagnetic", "kind_of_order_is_decided_in_this_method": false}, "notes_on_the_results": {"notes": ["HSE06 gave no electronic permittivity. The response to a field didn't converge with the k-points of our usual mesh, and no finer one was run. So PBEsol stood in for HSE06, with a U of 2.8 eV on Cr. In our tests PBEsol+U's value was 8 to 34% above HSE06's in seven magnets, and 81% in one with a narrow gap, so it doesn't compare well with another crystal's in HSE06. In PBEsol+U the gap is only 0.07 eV, under our limit of 0.1 eV, below which the response to a field may not be converged. So the spectrum's numbers are only as calculated, and none but the number of lines counts as a value.", "The Born charges, as means over directions and each element's atoms, are 4.25 for Nd, 2.63 for Cr, −2.74 for O and −2.07 for S. A line's dipole needn't follow from the mean Born charges, since their principal values run from 1.52 to 3.35 for Cr and from −3.05 to −1.48 for S.", "The remaining notes are on the crystal's structure and ground state.", "The magnetic order is undecided, since the lowest states are too close to rank with confidence.", "The gap depends on the order: in r²SCAN and on the same k-points, another state, with opposed spins and no net moment, has a gap that is 0.07 eV wider.", "Without a U, the gap in r²SCAN of a compound with moments on an open d shell can be several times too narrow."]}, "run_times": {"this_property": ["Our DFT code, r²SCAN finite-difference Γ-point phonons with their ground state (10 atoms, 144 k-points, spin-polarised): 4.4 min on 16 vCPUs (AMD EPYC).", "Our DFT code, r²SCAN single point with Berry-phase polarisation, 21 runs (10 atoms, 500 k-points, spin-polarised): 20 to 66 s each on 16 vCPUs (AMD EPYC), summing to 16 min.", "Our DFT code, HSE06 single point (10 atoms, 48 k-points, spin-polarised): 2.0 min on 16 vCPUs (AMD EPYC).", "Our DFT code, HSE06 DFPT permittivity and Born charges with their ground state (10 atoms, 48 k-points, spin-polarised): 16 min on 32 vCPUs (AMD EPYC).", "Our DFT code, PBEsol+U single point, 12 runs (10 atoms, spin-polarised): from 6 s (30 k-points, light settings) to 25 s (48 k-points) on 4 vCPUs (AMD EPYC), summing to 2.4 min.", "Our DFT code, PBEsol+U single point (10 atoms, 588 k-points, spin-polarised): 30 s on 16 vCPUs (AMD EPYC).", "Our DFT code, PBEsol+U search for the lowest filling of the orbitals, 2 runs (10 atoms, 24 k-points, spin-polarised, light settings): 6 to 10 s each on 4 vCPUs (AMD EPYC).", "Our DFT code, PBEsol+U single point with band energies, 3 runs (10 atoms, 588 k-points, spin-polarised): from 30 s (bands at 10 k-points) to 42 s (bands at 357 k-points) on 16 vCPUs, summing to 1.8 min.", "Our DFT code, PBEsol+U DFPT permittivity and Born charges with their ground state (10 atoms, 144 k-points, 192-point k-mesh for the field's response in a reduced basis, 1,920-point k-mesh for the sum of the electric susceptibility, spin-polarised): 4.2 min on 16 vCPUs (AMD EPYC).", "Together these used 17 vCPU-hours."]}}